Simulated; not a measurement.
{"formula": "Tl3IrF7", "space_group": "Cm", "property": "orbital make-up of the electronic states", "method": {"name": "r²SCAN+rVV10, with Löwdin's projections of the states", "program": "our DFT code", "known_error": "In our tests on 61 crystals, our DFT code and VASP agreed within 0.05 eV on a centre and 1 point on a share nine times in ten, but another choice of orbitals often changes a share by 10 to 60% of itself, and typically moves a centre by 0.1 eV, or by 0.3 for an early metal's d and 0.7 for a metal's p."}, "notes": ["Our DFT code projects the states on free atoms' orbitals, made orthogonal by Löwdin's method, and our own script averages over energy, so counts and shares are approximate.", "A shell's centre is the mean energy of the middle 80% of its filled states, over all its element's atoms, and its marks are the means around their 10% and 90% points. Its count includes its share of the bonds, so a formally empty shell has one too.", "What a shell has below the lowest energy that is counted, as in the 2s bands of N, O and F, is left out, so its count can be short.", "Energies are from the valence-band top, and states are counted down to −12 eV, or −17 for Tl 6s. A shell may have gaps between its marks, so its centre is a mean and needn't be a level. Weight in a distant band can pull a mark far out, and the centre too.", "The shares of the highest filled and the lowest empty state are means over any states that are degenerate with them. Those within 0.3 eV can differ, since a flatter band nearby can outweigh that state.", "The rest of the states lies in shells that aren't named, such as most elements' outer s, or in no orbital, as between the atoms. Most metals' empty p shells aren't projected on, so their neighbours' counts and shares take in part of that weight.", "These states are calculated without spin–orbit coupling, which would split Ir 5d and Tl 6p.", "The remaining notes are on the crystal's structure and ground state.", "Without a U, the gap in r²SCAN+rVV10 of a compound with moments on an open d shell can be several times too narrow.", "The magnetic orders were compared without spin–orbit coupling, which is strong on Ir, and can change which is lowest.", "r²SCAN+rVV10 can choose the wrong magnetic order, or give one to a crystal that really has none."], "values": {"filled_shells": {"Tl 6s": {"electrons_per_atom": 1.8, "centre_eV": -3.15, "lower_mark_eV": -6.2, "upper_mark_eV": -1.2}, "Tl 6p": {"electrons_per_atom": 0.5, "centre_eV": -3.89, "lower_mark_eV": -6.7, "upper_mark_eV": -1.3}, "Ir 5d": {"electrons_per_atom": 6.5, "centre_eV": -3.38, "lower_mark_eV": -7.3, "upper_mark_eV": -0.2}, "F 2p": {"electrons_per_atom": 5.5, "centre_eV": -4.68, "lower_mark_eV": -6.9, "upper_mark_eV": -2.5}}, "shares_within_0.3_eV_of_the_valence_band_top_percent": {"Ir 5d": 62, "F 2p": 31, "Tl 6s": 5, "Tl 6p": 2, "the rest": 1}, "shares_within_0.3_eV_of_the_conduction_band_bottom_percent": {"Ir 5d": 69, "F 2p": 27, "Tl 6s": 2, "Tl 6p": 1, "the rest": 1}, "shares_of_the_highest_filled_state_percent": {"Ir 5d": 51, "F 2p": 33, "Tl 6s": 13, "Tl 6p": 3, "the rest": 1}, "shares_of_the_lowest_empty_state_percent": {"Ir 5d": 69, "F 2p": 27, "Tl 6p": 2, "Tl 6s": 1, "the rest": 1}}, "structure": {"cell": {"a": 8.318, "b": 8.142, "c": 6.811, "beta": 117.64}, "sites": [["Tl", "2a", 0, 0, 0], ["Tl", "4b", 0.0011, 0.2497, 0.5396], ["Ir", "2a", 0.5032, 0, 0.0613], ["F", "2a", 0.0399, 0, 0.3649], ["F", "2a", 0.3646, 0, 0.2246], ["F", "2a", 0.6442, 0, 0.904], ["F", "4b", 0.1519, 0.3242, 0.2585], ["F", "4b", 0.3495, 0.1742, 0.8684]], "relaxed_in": "r²SCAN+rVV10", "starting_structure": "a calculated one from the Alexandria database"}, "ground_state": {"method": "r²SCAN+rVV10", "program": "our DFT code", "energy_above_hull_meV_per_atom": 45, "magnetic_order": "antiferromagnetic"}, "notes_on_the_results": {"notes": ["The remaining notes are on the crystal's structure and ground state.", "Spin–orbit coupling takes the ground state's largest spin moment from 0.49 to 0.31 μB."]}, "run_times": {"this_property": ["Our DFT code, r²SCAN+rVV10 single point with density of states (22 atoms, 75 k-points, 500-point k-mesh for the density of states, spin-polarised): 3.9 min on 16 vCPUs (Intel Xeon)."]}}